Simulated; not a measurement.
{"formula": "Ca5BiP2", "space_group": "I4/mcm", "property": "electric field gradients and quadrupole couplings", "method": {"name": "r²SCAN+rVV10", "program": "dft", "known_error": "In our tests on 74 crystals, none a known magnet or with a U, 83 quadrupole couplings lay typically 10% from the measured ones, but small ones can be far off, and in four salts with nearly degenerate d orbitals Fe's Mössbauer splittings were mostly 1.6 to 3 times too large."}, "notes": ["The gradients are for atoms at rest. Vzz is the tensor's principal value of largest size. A coupling is the size of eQVzz/h, for the isotope's tabulated quadrupole moment Q (Stone, IAEA, INDC(NDS)-0833, 2021, and for Bi arXiv:2503.19488). A site's number counts its element's sites in the structure's order. The gradients are calculated with harder PAW data than usual, which can change the gradients at elements other than Bi by about a tenth.", "Spin–orbit coupling is left out, which can move the gradients at and beside Bi. In our tests it moved some heavy elements' by next to nothing, and Bi's in Bi₂Se₃ by over half.", "The gradients are those of the magnetic state, whose order, uneven filling of the orbitals or slight distortion can give a site a gradient or an asymmetry that the structure's symmetry forbids. Where it makes a site's atoms differ, the largest is given. An NQR line leaves out the hyperfine field of that order, which would split it.", "The remaining notes are on the crystal's structure and ground state.", "Without spin–orbit coupling, the gap in r²SCAN+rVV10 of a compound of Pb, Bi or Po can be far wider than the real one, as it is in PbTe and Bi₂Te₃.", "r²SCAN+rVV10 can choose the wrong magnetic order, or give one to a crystal that really has none."], "caution": "The crystal's structure or ground state is in some doubt; see the notes after the results.", "values": {"sites": {"Ca1": {"Vzz_1e21_V_per_m2": 3.01, "asymmetry": 0.0, "isotope": "43Ca", "quadrupole_coupling_size_MHz": 2.97, "highest_NQR_line_MHz": 0.636}, "Ca2": {"Vzz_1e21_V_per_m2": -1.3, "asymmetry": 0.12, "isotope": "43Ca", "quadrupole_coupling_size_MHz": 1.28, "highest_NQR_line_MHz": 0.275}, "Bi": {"Vzz_1e21_V_per_m2": -8.64, "asymmetry": 0.0, "Vzz_axis": "along c (towards a neighbouring Ca)", "isotope": "209Bi", "quadrupole_coupling_size_MHz": 88.2, "highest_NQR_line_MHz": 14.7}, "P": {"Vzz_1e21_V_per_m2": -1.79, "asymmetry": 0.11}}}, "structure": {"cell": {"a": 7.952, "c": 13.723}, "sites": [["Ca", "4c", 0, 0, 0], ["Ca", "16l", 0.1498, 0.6498, 0.1308], ["Bi", "4a", 0, 0, 0.25], ["P", "8h", 0.3416, 0.8416, 0]], "relaxed_in": "r²SCAN+rVV10", "starting_structure": "a guess, made by putting other elements into another crystal's structure, and relaxing or resizing it with learned potentials"}, "ground_state": {"method": "r²SCAN+rVV10", "program": "dft", "energy_above_hull_meV_per_atom": 0, "magnetic_order": "ferromagnetic", "kind_of_order_is_decided_in_this_method": false}, "notes_on_the_results": {"notes": ["By Löwdin's projections, Bi's p orbital along the axis of Vzz holds 1.41 electrons, and the two across it 1.41 each on average. These counts move charge from anions to cations, so they compare only between sites with like neighbours, and to about 0.03 electron. In our tests an imbalance of under 0.2 electron followed the gradient poorly.", "The remaining notes are on the crystal's structure and ground state.", "The magnetic order is undecided, since a rougher run with opposed spins, which are slight within the atomic spheres, ended near or below parallel spins and wasn't followed up."]}, "run_times": {"this_property": ["r²SCAN+rVV10 single point with electric field gradients (16 atoms, 5×5×5 k-mesh, spin-polarised, 800 eV cutoff): 47 s on 16 vCPUs (AMD EPYC).", "r²SCAN+rVV10 single point (16 atoms, 5×5×5 k-mesh, spin-polarised): 34 s on 16 vCPUs (AMD EPYC).", "Together these used 22 vCPU-minutes."]}}